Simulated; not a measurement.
{"formula": "La4AsPSe2", "space_group": "P2/m", "property": "orbital make-up of the electronic states", "method": {"name": "r²SCAN+rVV10, with Löwdin's projections of the states", "program": "our DFT code", "known_error": "In our tests on 61 crystals, our DFT code and VASP agreed within 0.05 eV on a centre and 1 point on a share nine times in ten, but another choice of orbitals often changes a share by 10 to 60% of itself, and typically moves a centre by 0.1 eV, or by 0.3 for an early metal's d and 0.7 for a metal's p."}, "notes": ["Our DFT code projects the states on free atoms' orbitals, made orthogonal by Löwdin's method, and our own script averages over energy, so counts and shares are approximate.", "A shell's centre is the mean energy of the middle 80% of its filled states, over all its element's atoms, and its marks are the means around their 10% and 90% points. Its count includes its share of the bonds, so a formally empty shell has one too.", "Energies are from the Fermi level, and states are counted down to −12 eV, or −17 for La 5d, As 4s, As 4p, P 3p and Se 4p. A shell may have gaps between its marks, so its centre is a mean and needn't be a level. Weight in a distant band can pull a mark far out, and the centre too.", "Densities of states are of both spins, and are converged to about 5%, except beside narrow peaks and in dips. Those at the Fermi level are averaged over about 0.1 eV, so beside a steep edge they take in its tail.", "The rest of the states lies in shells that aren't named, such as most elements' outer s, or in no orbital, as between the atoms. Most metals' empty p shells aren't projected on, so their neighbours' counts and shares take in part of that weight.", "The d shell of La is wide enough to take in part of the neighbours' states, so its weight in the filled states and at the Fermi level can be too high.", "The f shell of La is empty in the free atom, so its count is mixed in from other states, and its weight in the filled states and at the Fermi level depends much on the projection.", "These states are calculated without spin–orbit coupling, which would split Se 4p."], "structure": {"cell": {"a": 7.449, "b": 4.302, "c": 7.491, "beta": 109.24}, "sites": [["La", "2m", 0.2585, 0, 0.7636], ["La", "2n", 0.2498, 0.5, 0.2391], ["As", "1a", 0, 0, 0], ["P", "1e", 0.5, 0.5, 0], ["Se", "1f", 0, 0.5, 0.5], ["Se", "1g", 0.5, 0, 0.5]], "relaxed_in": "r²SCAN+rVV10", "starting_structure": "a calculated one from the Alexandria database"}, "values": {"filled_shells": {"La 5d": {"electrons_per_atom": 2.0, "centre_eV": null, "lower_mark_eV": null, "upper_mark_eV": -0.4}, "La 4f": {"electrons_per_atom": 0.2, "centre_eV": -2.37, "lower_mark_eV": -4.8, "upper_mark_eV": -0.2}, "As 4s": {"electrons_per_atom": 1.4, "centre_eV": -10.56, "lower_mark_eV": -10.6, "upper_mark_eV": -10.5}, "As 4p": {"electrons_per_atom": 3.7, "centre_eV": -2.56, "lower_mark_eV": -3.4, "upper_mark_eV": -2.2}, "P 3p": {"electrons_per_atom": 3.8, "centre_eV": -2.63, "lower_mark_eV": -3.4, "upper_mark_eV": -2.3}, "Se 4p": {"electrons_per_atom": 4.5, "centre_eV": -4.16, "lower_mark_eV": -4.8, "upper_mark_eV": -3.1}}, "states_at_the_fermi_level_per_eV_per_atom": 0.4, "mean_states_per_eV_per_atom_in_ranges_from_the_fermi_level": {"−1.5 to 0 eV": 0.17, "−0.3 to 0 eV": 0.37, "0 to 0.3 eV": 0.39, "0 to 1.5 eV": 0.73}, "shares_at_the_fermi_level_percent": {"La 5d": 75, "La 4f": 13, "Se 4p": 4, "As 4p": 2, "P 3p": 2, "the rest": 4}, "states_at_the_fermi_level_per_eV_per_atom_of_its_element": {"La 5d": 0.6, "La 4f": 0.1, "As 4s": 0.001, "As 4p": 0.07, "P 3p": 0.059, "Se 4p": 0.062}}, "ground_state": {"method": "r²SCAN+rVV10", "program": "our DFT code", "energy_above_hull_meV_per_atom": 0, "magnetic_order": "none"}, "notes_on_the_results": {"notes": ["Part of La 5d lies far down, among the s bands, which pull its lower mark down to −8.7 eV, and can pull its centre too, which comes out at −3.14 eV, so neither is given as a value.", "Within 1.5 eV of the Fermi level the density of states, per eV and atom and averaged over about 0.1 eV, is highest (1.44) at the upper end of that range. Unaveraged, it is under 0.002, as in a gap or a very light band, from about −1.87 to −1.27 eV."]}, "run_times": {"this_property": ["Our DFT code, r²SCAN+rVV10 single point with density of states (8 atoms, 200 k-points, 1,500-point k-mesh for the density of states): 37 s on 16 vCPUs (AMD EPYC)."]}}